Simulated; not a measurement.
{"formula": "Cu2MgSiSe4", "space_group": "I-42m", "property": "effective masses", "method": {"name": "r²SCAN without spin–orbit coupling or phonons, as the bare bands' conductivity masses, averaged over each edge's carriers at 300 K", "program": "The DFT code and BoltzTraP2 26.3.1", "known_error": "In our tests against HSE06 with spin–orbit coupling, r²SCAN's mean masses were 8% off for the electrons of 12 semiconductors and 13% off for the holes of nine, which were mostly too light."}, "notes": ["A carrier's mass is the harmonic mean over directions.", "The distance to the next band is the least at one k-point, among the states within 0.1 eV of the edge.", "Spin–orbit coupling splits a degenerate valence top, and can make the holes' density-of-states mass lighter.", "The remaining notes are on the crystal's structure and ground state.", "r²SCAN puts Cu's and Ag's filled d levels too high, so such a compound's gap is typically 0.6 to 1.1 eV too narrow, and can close."], "values": {"electron_mass_mₑ": 0.18, "electron_masses_by_direction_mₑ": {"in the ab plane": 0.18, "along c": 0.18}, "electron_density_of_states_mass_mₑ": 0.17, "effective_density_of_conduction_states_at_300_K_per_cm3": 1.7e+18, "conduction_bottom_at": "Γ", "distance_to_the_next_conduction_band_eV": 0.7, "hole_mass_mₑ": 0.91, "hole_masses_by_direction_mₑ": {"in the ab plane": 0.87, "along c": 1.0}, "hole_density_of_states_mass_mₑ": 1.7, "effective_density_of_valence_states_at_300_K_per_cm3": 5.5e+19, "valence_top_at": "Γ", "distance_to_the_next_valence_band_eV": 0.0}, "structure": {"cell": {"a": 5.681, "c": 10.869}, "sites": [["Cu", "4d", 0, 0.5, 0.25], ["Mg", "2a", 0, 0, 0], ["Si", "2b", 0, 0, 0.5], ["Se", "8i", 0.228, 0.228, 0.3718]], "relaxed_in": "r²SCAN", "starting_structure": "a calculated one from the Open Quantum Materials Database"}, "ground_state": {"method": "r²SCAN", "program": "dft", "energy_above_hull_meV_per_atom": 15, "magnetic_order": "none"}, "notes_on_the_results": {"notes": ["Two bands meet at the valence top."]}, "run_times": {"this_property": ["r²SCAN single point with band energies, 2 runs (8 atoms, 75 k-points): 11 s (bands at 38 k-points) and 24 s (bands at 98 k-points) on 4 vCPUs (AMD EPYC).", "r²SCAN single point with band energies, 4 runs (8 atoms, 75 k-points): from 13 s (bands at 199 k-points) to 15 s (bands at 320 k-points) on 16 vCPUs, summing to 56 s.", "BoltzTraP2, band interpolation and Boltzmann transport (8 atoms, 4 bands, 557 irreducible k-points): 13 s on 4 vCPUs (Intel Xeon).", "Together these used 18 vCPU-minutes."]}}